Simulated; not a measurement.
{"formula": "MgNbRhIr", "space_group": "F-43m", "property": "relaxed structure and formation energy", "method": {"name": "r²SCAN", "program": "dft", "known_error": "On alloys and other crystals with few anions or none in our tests, it missed measured formation enthalpies by 0.05 eV per atom and volumes by 1.5% on average. Its competing phases and elements may have used any of our builds. Put on one zero, their energies agreed within 0.13 meV per atom in nine of ten, but about one magnetic run in fifty ended in another state."}, "notes": ["A learned potential took the relaxation's first steps, and DFT finished it. No distortion of lower symmetry was looked for, except any that an order of spins or orbitals brings, so the crystal may be unstable against one.", "The values with spin–orbit coupling rest on a further run, with no atom moved. All the others leave it out.", "The hull is built from a list of measured and predicted phases of these elements, in the same method. Most of those were relaxed by a learned potential and then loosely by DFT, which in a few left the potential's cell as it was.", "In our tests the cohesive energies of 22 transition metals missed by 0.4 eV per atom on average, and a compound carries its elements' errors in proportion.", "The states at the Fermi level are averaged over about 0.1 eV.", "Our list of phases has no other structure of this formula, so none was compared."], "caution": "Some of these results are doubtful; see the notes after them.", "values": {"formation_energy_eV_per_atom": -0.562, "energy_above_hull_meV_per_atom": 41, "cohesive_energy_eV_per_atom": 5.74, "band_gap_eV": 0.0, "states_at_fermi_level_per_eV_per_atom": 0.81, "unenhanced_sommerfeld_coefficient_mJ_per_K2_per_mol_of_atoms": 1.91, "density_g_per_cm3": 11.1, "volume_Å3_per_atom": 15.43, "magnetic_order": "none", "kind_of_order_is_decided_in_this_method": false, "list_of_orders": [{"order": "parallel spins (0.4 μB on Rh and 0.2 μB on Ir)", "energy_meV_per_magnetic_atom": -7.0}, {"order": "no moments", "energy_meV_per_magnetic_atom": 0}], "formation_energy_with_spin_orbit_eV_per_atom": -0.555, "band_gap_with_spin_orbit_eV": 0.0, "states_at_fermi_level_with_spin_orbit_per_eV_per_atom": 0.83, "dimensions_of_bonding": 3, "is_polar": false, "nearest_neighbours_Å": {"Mg–Ir": 2.72, "Mg–Rh": 2.72, "Nb–Rh": 2.72}, "neighbours": {"Mg": "4 Rh at 2.72 Å, 4 Ir at 2.72 Å and 6 Nb at 3.14 Å", "Nb": "4 Rh at 2.72 Å, 4 Ir at 2.72 Å and 6 Mg at 3.14 Å", "Rh": "4 Nb at 2.72 Å, 4 Mg at 2.72 Å and 6 Ir at 3.14 Å", "Ir": "4 Mg at 2.72 Å, 4 Nb at 2.72 Å and 6 Rh at 3.14 Å"}, "lowest_mixture_of_other_formulas": [{"formula": "Mg3NbRh4", "space_group": "I4/mmm", "share_of_atoms": 0.5, "formation_energy_eV_per_atom": -0.617, "structure_is_by_analogy": true}, {"formula": "NbIr", "space_group": "Cmcm", "share_of_atoms": 0.312, "formation_energy_eV_per_atom": -0.59}, {"formula": "Mg2NbIr3", "space_group": "Cmmm", "share_of_atoms": 0.188, "formation_energy_eV_per_atom": -0.582, "structure_is_from": "Alexandria"}], "energy_above_that_mixture_meV_per_atom": 41}, "structure": {"cell": {"a": 6.273}, "sites": [["Mg", "4a", 0, 0, 0], ["Nb", "4b", 0.5, 0.5, 0.5], ["Rh", "4c", 0.25, 0.25, 0.25], ["Ir", "4d", 0.75, 0.75, 0.75]], "relaxed_in": "r²SCAN", "before_relaxation": {"source": "a calculated one from the Alexandria database", "space_group": "F-43m", "cell": {"a": 6.321}, "sites": [["Mg", "4a", 0, 0, 0], ["Nb", "4b", 0.5, 0.5, 0.5], ["Rh", "4c", 0.25, 0.25, 0.25], ["Ir", "4d", 0.75, 0.75, 0.75]]}}, "notes_on_the_results": {"notes": ["In a separate calculation of its elastic constants at 0 K, a strain lowered the structure's energy, so it came out mechanically unstable. These values are for it undistorted.", "The formation energy is relative to hcp Mg, bcc Nb, fcc Rh and fcc Ir.", "The magnetic order is undecided, since the lowest states are too close to rank with confidence. One of them has a net moment of 0.3 μB per formula unit, and the values are for another.", "This is the lowest state found from nine collinear starts. The list's distances and energies, per Rh, are from rougher runs with fewer k-points, on the structure relaxed from parallel spins. With the two compared states relaxed and with the full k-points, this state lies 0.1 meV per Rh below parallel spins."]}, "run_times": {"relaxation_and_ground_state": ["The learned potential PET-MAD, first guess at the structure, which DFT may not use (4 atoms): 11 s on 4 vCPUs (Intel Xeon).", "r²SCAN single point, 13 runs: from 5 s (4 atoms, 8×8×8 k-mesh, light settings) to 26 s (8 atoms, 256 k-points, spin-polarised, light settings) on 4 vCPUs (AMD EPYC), summing to 2.5 min.", "r²SCAN relaxation, 2 runs (4 atoms): 8 s (9×9×9 k-mesh, 5 steps) and 19 s (15×15×15 k-mesh, 4 steps) on 4 vCPUs (AMD EPYC).", "r²SCAN relaxation, 4 runs (4 atoms, 15×15×15 k-mesh, spin-polarised, 4 steps): 14 to 19 s each on 16 vCPUs (AMD EPYC), summing to 67 s.", "r²SCAN single point (8 atoms, 256 k-points, spin-polarised, light settings): 33 s on 4 vCPUs (AMD EPYC).", "r²SCAN single point with band energies (4 atoms, 9×9×9 k-mesh, bands at 132 k-points): 12 s on 4 vCPUs (AMD EPYC).", "r²SCAN single point with density of states (4 atoms, 13×13×13 k-mesh): 11 s on 4 vCPUs (AMD EPYC).", "r²SCAN+SOC single point with density of states (4 atoms, 13×13×13 k-mesh): 13 s on 16 vCPUs (AMD EPYC).", "Together these used 38 vCPU-minutes."]}}